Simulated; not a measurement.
{"material": "amorphous Al₂O₃ on 4H-SiC", "family": "amorphous insulators on GaN and silicon carbide", "design": {"channel": "4H-SiC", "host": "Al", "guest": null, "share": 0.5, "nitrogen": 0}, "what": "one periodic stack of amorphous Al₂O₃ and 4H-SiC(0001), with two interfaces", "formula": "Al46C120H24O81Si120", "method": "Quenched from the melt with the learned potential PET-MAD, and partly relaxed in r²SCAN with the channel's inner planes held. The barriers use this stack's line-up, HSE06 edges for the channel, and dielectric-dependent PBE0 edges for the vibrating glass. The channel is two mirrored halves, whose backs are capped with hydrogen and face each other across a gap.", "check_against_measurements": {"summary": "Barriers for holes were compared with 18 photoemission values from three groups, mostly of simple oxides on GaN. A change of insulator within one group's values was 0.63 eV off, against 1.03 eV for predicting no change, but among the metal oxides alone it was hardly better than predicting no change. Barriers for electrons failed the same check (1.6 eV off, no better than no change), and oxynitrides, the interface's own dipole and the other properties are unchecked.", "properties": {"barrier for holes": {"bar": "missed, with an error in a change of 0.63 eV, where 0.5 was allowed and predicting no change gives 1.03", "least_change_taken_as_resolved": "0.65 eV"}}, "failed": {"barrier for electrons": "an error in a change of 1.63 eV, against a bar of 0.50 and 1.60 for predicting no change"}}, "caveats": ["The hybrid's gaps of these glasses can miss those of real films by about 2 eV either way. Silica's is 9.9 eV against a measured 8.9 (Afanas'ev and Stesmans, 2000), and MgO's barriers on GaN are 2.3 eV for holes and 0.1 for electrons, against a measured 1.2 and 2.8 (Supardan and colleagues, 2019)."], "caution": "Some of these results are doubtful; see the notes after them.", "against_photoemission": "In this design's mean, the insulator's conduction edge over the channel's valence edge is 1.18 eV below one group's measured value, and the barrier for holes is 1.21 eV above one group's measured value.", "quench_ps": 13.8, "barriers_ev": {"electrons": null, "holes": null}, "r2scan_gap_at_one_k_point_ev": 3.07, "largest_force_left_ev_angstrom": 0.104, "structure_from_learned_potential": {"lattice_angstrom": [[9.228, 5.328, 0.0], [-9.228, 5.328, 0.0], [0.0, 0.0, 44.313]], "sites_fractional": [["Si", 0.0031, 0.5037, 0.6174], ["Si", 0.167, 0.8336, 0.6194], ["Si", 0.0059, 0.0036, 0.6179], ["Si", 0.1653, 0.3334, 0.617], ["Si", 0.3361, 0.672, 0.6186], ["Si", 0.3357, 0.1727, 0.6187], ["Si", 0.5006, 0.4996, 0.6195], ["Si", 0.6657, 0.8309, 0.6197], ["Si", 0.505, 0.0032, 0.6185], ["Si", 0.672, 0.3394, 0.6172], ["Si", 0.8373, 0.6703, 0.6179], ["Si", 0.8346, 0.1726, 0.6192], ["C", 0.169, 0.6697, 0.6042], ["C", 0.3349, 0.0019, 0.606], ["C", 0.169, 0.1692, 0.6031], ["C", 0.3346, 0.5028, 0.6052], ["C", 0.5031, 0.8359, 0.6042], ["C", 0.5032, 0.3358, 0.6041], ["C", 0.6684, 0.6673, 0.6049], ["C", 0.8344, 0.0023, 0.6065], ["C", 0.6688, 0.1703, 0.6041], ["C", 0.8376, 0.5048, 0.6037], ["C", 0.0026, 0.8358, 0.604], ["C", 0.9998, 0.3359, 0.6036], ["Si", 0.1671, 0.6673, 0.5616], ["Si", 0.3334, 0.0002, 0.5623], ["Si", 0.1671, 0.167, 0.5612], ["Si", 0.3338, 0.5007, 0.562], ["Si", 0.5006, 0.8336, 0.5617], ["Si", 0.5003, 0.3337, 0.5616], ["Si", 0.6667, 0.6666, 0.562], ["Si", 0.8332, 0.0003, 0.5624], ["Si", 0.6668, 0.167, 0.5615], ["Si", 0.834, 0.5009, 0.5612], ["Si", 0.0005, 0.8337, 0.5615], ["Si", 0.9996, 0.3335, 0.5613], ["C", 0.1667, 0.5, 0.5475], ["C", 0.3333, 0.8333, 0.5475], ["C", 0.1667, 1.0, 0.5475], ["C", 0.3333, 0.3333, 0.5475], ["C", 0.5, 0.6667, 0.5475], ["C", 0.5, 0.1667, 0.5475], ["C", 0.6667, 0.5, 0.5475], ["C", 0.8333, 0.8333, 0.5475], ["C", 0.6667, 1.0, 0.5475], ["C", 0.8333, 0.3333, 0.5475], ["C", 0.0, 0.6667, 0.5475], ["C", 0.0, 0.1667, 0.5475], ["Si", 0.1667, 0.5, 0.5048], ["Si", 0.3333, 0.8333, 0.5048], ["Si", 0.1667, 1.0, 0.5048], ["Si", 0.3333, 0.3333, 0.5048], ["Si", 0.5, 0.6667, 0.5048], ["Si", 0.5, 0.1667, 0.5048], ["Si", 0.6667, 0.5, 0.5048], ["Si", 0.8333, 0.8333, 0.5048], ["Si", 0.6667, 1.0, 0.5048], ["Si", 0.8333, 0.3333, 0.5048], ["Si", 0.0, 0.6667, 0.5048], ["Si", 0.0, 0.1667, 0.5048], ["C", 0.1667, 0.6667, 0.4905], ["C", 0.3333, 0.0, 0.4905], ["C", 0.1667, 0.1667, 0.4905], ["C", 0.3333, 0.5, 0.4905], ["C", 0.5, 0.8333, 0.4905], ["C", 0.5, 0.3333, 0.4905], ["C", 0.6667, 0.6667, 0.4905], ["C", 0.8333, 0.0, 0.4905], ["C", 0.6667, 0.1667, 0.4905], ["C", 0.8333, 0.5, 0.4905], ["C", 0.0, 0.8333, 0.4905], ["C", 0.0, 0.3333, 0.4905], ["Si", 0.1667, 0.6667, 0.4479], ["Si", 0.3333, 0.0, 0.4479], ["Si", 0.1667, 0.1667, 0.4479], ["Si", 0.3333, 0.5, 0.4479], ["Si", 0.5, 0.8333, 0.4479], ["Si", 0.5, 0.3333, 0.4479], ["Si", 0.6667, 0.6667, 0.4479], ["Si", 0.8333, 0.0, 0.4479], ["Si", 0.6667, 0.1667, 0.4479], ["Si", 0.8333, 0.5, 0.4479], ["Si", 0.0, 0.8333, 0.4479], ["Si", 0.0, 0.3333, 0.4479], ["C", 1.0, 0.5, 0.4339], ["C", 0.1667, 0.8333, 0.4339], ["C", 0.0, 0.0, 0.4339], ["C", 0.1667, 0.3333, 0.4339], ["C", 0.3333, 0.6667, 0.4339], ["C", 0.3333, 0.1667, 0.4339], ["C", 0.5, 0.5, 0.4339], ["C", 0.6667, 0.8333, 0.4339], ["C", 0.5, 1.0, 0.4339], ["C", 0.6667, 0.3333, 0.4339], ["C", 0.8333, 0.6667, 0.4339], ["C", 0.8333, 0.1667, 0.4339], ["Si", 1.0, 0.5, 0.3911], ["Si", 0.1667, 0.8333, 0.3911], ["Si", 0.0, 0.0, 0.3911], ["Si", 0.1667, 0.3333, 0.3911], ["Si", 0.3333, 0.6667, 0.3911], ["Si", 0.3333, 0.1667, 0.3911], ["Si", 0.5, 0.5, 0.3911], ["Si", 0.6667, 0.8333, 0.3911], ["Si", 0.5, 1.0, 0.3911], ["Si", 0.6667, 0.3333, 0.3911], ["Si", 0.8333, 0.6667, 0.3911], ["Si", 0.8333, 0.1667, 0.3911], ["C", 0.1667, 0.6667, 0.3769], ["C", 0.3333, 0.0, 0.3769], ["C", 0.1667, 0.1667, 0.3769], ["C", 0.3333, 0.5, 0.3769], ["C", 0.5, 0.8333, 0.3769], ["C", 0.5, 0.3333, 0.3769], ["C", 0.6667, 0.6667, 0.3769], ["C", 0.8333, 0.0, 0.3769], ["C", 0.6667, 0.1667, 0.3769], ["C", 0.8333, 0.5, 0.3769], ["C", 0.0, 0.8333, 0.3769], ["C", 0.0, 0.3333, 0.3769], ["H", 0.1667, 0.6667, 0.3528], ["H", 0.3333, 0.0, 0.3528], ["H", 0.1667, 0.1667, 0.3528], ["H", 0.3333, 0.5, 0.3528], ["H", 0.5, 0.8333, 0.3528], ["H", 0.5, 0.3333, 0.3528], ["H", 0.6667, 0.6667, 0.3528], ["H", 0.8333, 0.0, 0.3528], ["H", 0.6667, 0.1667, 0.3528], ["H", 0.8333, 0.5, 0.3528], ["H", 0.0, 0.8333, 0.3528], ["H", 0.0, 0.3333, 0.3528], ["Si", 0.0016, 0.5024, 0.0014], ["Si", 0.1645, 0.8311, 0.0007], ["Si", 0.0046, 0.9986, 0.9985], ["Si", 0.1577, 0.3267, 0.9981], ["Si", 0.3299, 0.6689, 0.0002], ["Si", 0.3336, 0.1695, 0.9998], ["Si", 0.4968, 0.4986, 0.9995], ["Si", 0.6595, 0.8269, 0.9986], ["Si", 0.5014, 0.0005, 0.0003], ["Si", 0.6622, 0.3318, 0.9997], ["Si", 0.8303, 0.6682, 0.0011], ["Si", 0.8302, 0.1697, 0.9992], ["C", 0.1655, 0.6674, 0.0156], ["C", 0.333, 0.0008, 0.0131], ["C", 0.1651, 0.1662, 0.0137], ["C", 0.3273, 0.4969, 0.0121], ["C", 0.4988, 0.8331, 0.0145], ["C", 0.4984, 0.3342, 0.0144], ["C", 0.6619, 0.6648, 0.0145], ["C", 0.8325, 0.9988, 0.0105], ["C", 0.6654, 0.1674, 0.0145], ["C", 0.8312, 0.4991, 0.0134], ["C", 0.9996, 0.8341, 0.0149], ["C", 0.9976, 0.3321, 0.0142], ["Si", 0.1666, 0.667, 0.0575], ["Si", 0.3334, 0.0002, 0.0565], ["Si", 0.1663, 0.1667, 0.0566], ["Si", 0.332, 0.4991, 0.056], ["Si", 0.5, 0.8332, 0.0569], ["Si", 0.4998, 0.3336, 0.0569], ["Si", 0.6655, 0.6665, 0.0569], ["Si", 0.8331, 0.9995, 0.0556], ["Si", 0.6666, 0.1669, 0.0569], ["Si", 0.8327, 0.4997, 0.0566], ["Si", 0.0001, 0.8339, 0.0571], ["Si", 0.9998, 0.3329, 0.0568], ["C", 0.1667, 0.5, 0.0709], ["C", 0.3333, 0.8333, 0.0709], ["C", 0.1667, 1.0, 0.0709], ["C", 0.3333, 0.3333, 0.0709], ["C", 0.5, 0.6667, 0.0709], ["C", 0.5, 0.1667, 0.0709], ["C", 0.6667, 0.5, 0.0709], ["C", 0.8333, 0.8333, 0.0709], ["C", 0.6667, 1.0, 0.0709], ["C", 0.8333, 0.3333, 0.0709], ["C", 0.0, 0.6667, 0.0709], ["C", 0.0, 0.1667, 0.0709], ["Si", 0.1667, 0.5, 0.1136], ["Si", 0.3333, 0.8333, 0.1136], ["Si", 0.1667, 1.0, 0.1136], ["Si", 0.3333, 0.3333, 0.1136], ["Si", 0.5, 0.6667, 0.1136], ["Si", 0.5, 0.1667, 0.1136], ["Si", 0.6667, 0.5, 0.1136], ["Si", 0.8333, 0.8333, 0.1136], ["Si", 0.6667, 1.0, 0.1136], ["Si", 0.8333, 0.3333, 0.1136], ["Si", 0.0, 0.6667, 0.1136], ["Si", 0.0, 0.1667, 0.1136], ["C", 0.1667, 0.6667, 0.1279], ["C", 0.3333, 0.0, 0.1279], ["C", 0.1667, 0.1667, 0.1279], ["C", 0.3333, 0.5, 0.1279], ["C", 0.5, 0.8333, 0.1279], ["C", 0.5, 0.3333, 0.1279], ["C", 0.6667, 0.6667, 0.1279], ["C", 0.8333, 0.0, 0.1279], ["C", 0.6667, 0.1667, 0.1279], ["C", 0.8333, 0.5, 0.1279], ["C", 0.0, 0.8333, 0.1279], ["C", 0.0, 0.3333, 0.1279], ["Si", 0.1667, 0.6667, 0.1705], ["Si", 0.3333, 0.0, 0.1705], ["Si", 0.1667, 0.1667, 0.1705], ["Si", 0.3333, 0.5, 0.1705], ["Si", 0.5, 0.8333, 0.1705], ["Si", 0.5, 0.3333, 0.1705], ["Si", 0.6667, 0.6667, 0.1705], ["Si", 0.8333, 0.0, 0.1705], ["Si", 0.6667, 0.1667, 0.1705], ["Si", 0.8333, 0.5, 0.1705], ["Si", 0.0, 0.8333, 0.1705], ["Si", 0.0, 0.3333, 0.1705], ["C", 1.0, 0.5, 0.1845], ["C", 0.1667, 0.8333, 0.1845], ["C", 0.0, 0.0, 0.1845], ["C", 0.1667, 0.3333, 0.1845], ["C", 0.3333, 0.6667, 0.1845], ["C", 0.3333, 0.1667, 0.1845], ["C", 0.5, 0.5, 0.1845], ["C", 0.6667, 0.8333, 0.1845], ["C", 0.5, 1.0, 0.1845], ["C", 0.6667, 0.3333, 0.1845], ["C", 0.8333, 0.6667, 0.1845], ["C", 0.8333, 0.1667, 0.1845], ["Si", 1.0, 0.5, 0.2273], ["Si", 0.1667, 0.8333, 0.2273], ["Si", 0.0, 0.0, 0.2273], ["Si", 0.1667, 0.3333, 0.2273], ["Si", 0.3333, 0.6667, 0.2273], ["Si", 0.3333, 0.1667, 0.2273], ["Si", 0.5, 0.5, 0.2273], ["Si", 0.6667, 0.8333, 0.2273], ["Si", 0.5, 1.0, 0.2273], ["Si", 0.6667, 0.3333, 0.2273], ["Si", 0.8333, 0.6667, 0.2273], ["Si", 0.8333, 0.1667, 0.2273], ["C", 0.1667, 0.6667, 0.2415], ["C", 0.3333, 0.0, 0.2415], ["C", 0.1667, 0.1667, 0.2415], ["C", 0.3333, 0.5, 0.2415], ["C", 0.5, 0.8333, 0.2415], ["C", 0.5, 0.3333, 0.2415], ["C", 0.6667, 0.6667, 0.2415], ["C", 0.8333, 0.0, 0.2415], ["C", 0.6667, 0.1667, 0.2415], ["C", 0.8333, 0.5, 0.2415], ["C", 0.0, 0.8333, 0.2415], ["C", 0.0, 0.3333, 0.2415], ["H", 0.1667, 0.6667, 0.2657], ["H", 0.3333, 0.0, 0.2657], ["H", 0.1667, 0.1667, 0.2657], ["H", 0.3333, 0.5, 0.2657], ["H", 0.5, 0.8333, 0.2657], ["H", 0.5, 0.3333, 0.2657], ["H", 0.6667, 0.6667, 0.2657], ["H", 0.8333, 0.0, 0.2657], ["H", 0.6667, 0.1667, 0.2657], ["H", 0.8333, 0.5, 0.2657], ["H", 0.0, 0.8333, 0.2657], ["H", 0.0, 0.3333, 0.2657], ["O", 0.0065, 0.5047, 0.6552], ["O", 0.6685, 0.5233, 0.6973], ["O", 0.1295, 0.4733, 0.8103], ["O", 0.0023, 0.6695, 0.7006], ["O", 0.1046, 0.0906, 0.9024], ["Al", 0.6852, 0.7025, 0.6886], ["O", 0.8635, 0.8335, 0.7031], ["O", 0.5292, 0.0078, 0.6555], ["O", 0.5458, 0.2263, 0.6991], ["O", 0.8259, 0.3126, 0.9153], ["O", 0.5297, 0.2083, 0.9149], ["Al", 0.8287, 0.6163, 0.9064], ["O", 0.1498, 0.8157, 0.6567], ["O", 0.0032, 0.854, 0.858], ["Al", 0.8485, 0.0634, 0.789], ["O", 0.7115, 0.6858, 0.8446], ["Al", 0.0014, 0.3365, 0.6782], ["Al", 0.651, 0.9155, 0.7325], ["Al", 0.2596, 0.2296, 0.88], ["O", 0.3835, 0.9443, 0.8669], ["Al", 0.6685, 0.1758, 0.6798], ["O", 0.8216, 0.2004, 0.8067], ["O", 0.2043, 0.0175, 0.8047], ["O", 0.3563, 0.1591, 0.8586], ["O", 0.3561, 0.0234, 0.7385], ["O", 0.6409, 0.3148, 0.9627], ["O", 0.8661, 0.8041, 0.913], ["O", 0.3324, 0.1946, 0.6551], ["Al", 0.1833, 0.1656, 0.7933], ["Al", 0.4903, 0.3528, 0.6822], ["O", 0.382, 0.6851, 0.8042], ["O", 0.3393, 0.3066, 0.9152], ["Al", 0.0137, 0.8474, 0.6789], ["Al", 0.161, 0.6652, 0.9374], ["O", 0.0211, 0.1517, 0.8082], ["Al", 0.5286, 0.1816, 0.7373], ["Al", 0.9733, 0.9652, 0.7336], ["O", 0.5012, 0.4958, 0.9622], ["O", 0.6326, 0.0233, 0.7049], ["Al", 0.2818, 0.4983, 0.7894], ["O", 0.8623, 0.5179, 0.7544], ["O", 0.5004, 0.4914, 0.656], ["O", 0.1669, 0.747, 0.7601], ["Al", 0.0936, 0.8247, 0.7915], ["Al", 0.514, 0.8753, 0.7985], ["O", 0.8326, 0.6896, 0.9651], ["O", 0.6229, 0.5609, 0.7733], ["O", 0.5768, 0.759, 0.7095], ["O", 0.1472, 0.8139, 0.9639], ["Al", 0.9536, 0.9396, 0.8848], ["Al", 0.9994, 0.2982, 0.8247], ["Al", 0.4842, 0.8396, 0.9396], ["Al", 0.661, 0.2093, 0.8004], ["Al", 0.1469, 0.3755, 0.7284], ["O", 0.8358, 0.35, 0.7013], ["Al", 0.317, 0.9902, 0.8331], ["O", 0.8286, 0.1976, 0.9622], ["O", 0.6921, 0.3776, 0.8091], ["O", 0.6898, 0.3506, 0.6545], ["Al", 0.7599, 0.5327, 0.7867], ["O", 0.4381, 0.2682, 0.7528], ["O", 0.3373, 0.6953, 0.6554], ["Al", 0.9783, 0.3531, 0.9408], ["O", 0.9712, 0.3649, 0.8595], ["O", 0.0448, 0.2197, 0.703], ["O", 0.8268, 0.9881, 0.8677], ["Al", 0.698, 0.8355, 0.843], ["O", 0.0381, 0.9974, 0.9608], ["O", 0.3199, 0.2867, 0.7042], ["O", 0.9203, 0.673, 0.8066], ["O", 0.0297, 0.0044, 0.6548], ["Al", 0.2262, 0.6525, 0.8262], ["Al", 0.8183, 0.3576, 0.8769], ["Al", 0.3351, 0.8509, 0.7405], ["O", 0.2566, 0.6294, 0.8638], ["O", 0.0231, 0.5069, 0.9646], ["Al", 0.5942, 0.6501, 0.9348], ["O", 0.1927, 0.3294, 0.8619], ["Al", 0.2731, 0.1362, 0.7305], ["O", 0.3307, 0.7928, 0.7037], ["O", 0.1328, 0.1253, 0.7547], ["O", 0.8355, 0.5335, 0.8713], ["Al", 0.1846, 0.1769, 0.94], ["O", 0.6276, 0.8015, 0.9617], ["O", 0.3347, 0.1899, 0.9629], ["O", 0.139, 0.3117, 0.6535], ["O", 0.3193, 0.3543, 0.7976], ["O", 0.8347, 0.1971, 0.6564], ["O", 0.2069, 0.801, 0.8198], ["Al", 0.9908, 0.8116, 0.9447], ["O", 0.9894, 0.8335, 0.7575], ["Al", 0.8209, 0.5086, 0.6813], ["O", 0.3143, 0.4769, 0.7511], ["Al", 0.4821, 0.1253, 0.8799], ["O", 0.6827, 0.2172, 0.7583], ["Al", 0.5057, 0.3445, 0.9362], ["O", 0.5012, 0.7152, 0.9119], ["O", 0.6218, 0.0088, 0.9147], ["Al", 0.4519, 0.4272, 0.7652], ["Al", 0.6848, 0.0253, 0.8781], ["O", 0.5575, 0.859, 0.8583], ["O", 0.1273, 0.0091, 0.7051], ["O", 0.3197, 0.7999, 0.9172], ["O", 0.8254, 0.9916, 0.7514], ["Al", 0.1629, 0.1773, 0.6781], ["Al", 0.5001, 0.8434, 0.6807], ["O", 0.0052, 0.3418, 0.7536], ["Al", 0.8572, 0.3544, 0.7425], ["O", 0.6684, 0.1815, 0.8653], ["Al", 0.9981, 0.6864, 0.7403], ["O", 0.3266, 0.6896, 0.9638], ["O", 0.6952, 0.91, 0.8064], ["Al", 0.8726, 0.6839, 0.8447], ["O", 0.1387, 0.4934, 0.7003], ["O", 0.6451, 0.5247, 0.9178], ["O", 0.6454, 0.8099, 0.6568], ["O", 0.1232, 0.2929, 0.9603], ["O", 0.1195, 0.4795, 0.916], ["O", 0.5033, 0.8798, 0.7583], ["Al", 0.6573, 0.1721, 0.9378], ["O", 0.8512, 0.6749, 0.6556], ["Al", 0.1764, 0.6614, 0.6811], ["Al", 0.1484, 0.4504, 0.8787], ["Al", 0.3981, 0.7847, 0.8833], ["O", 0.0037, 0.6738, 0.9214], ["O", 0.5212, 0.0041, 0.9634], ["O", 0.4972, 0.0343, 0.8089]]}, "structure_after_r2scan": {"lattice_angstrom": [[9.228, 5.328, 0.0], [-9.228, 5.328, 0.0], [0.0, 0.0, 44.313]], "sites_fractional": [["Si", 0.0027, 0.5014, 0.6175], ["Si", 0.1667, 0.8316, 0.6195], ["Si", 0.0055, 0.0015, 0.6182], ["Si", 0.1651, 0.3312, 0.6173], ["Si", 0.3356, 0.6698, 0.6185], ["Si", 0.335, 0.1704, 0.6189], ["Si", 0.5002, 0.4973, 0.6198], ["Si", 0.665, 0.8285, 0.6198], ["Si", 0.5046, 0.0008, 0.6187], ["Si", 0.6712, 0.3366, 0.6174], ["Si", 0.8367, 0.6681, 0.618], ["Si", 0.8344, 0.1701, 0.6192], ["C", 0.1685, 0.6676, 0.6042], ["C", 0.3349, 0.0002, 0.6062], ["C", 0.1685, 0.1672, 0.6033], ["C", 0.3343, 0.5006, 0.6054], ["C", 0.5027, 0.8339, 0.6043], ["C", 0.5028, 0.3336, 0.6042], ["C", 0.6677, 0.665, 0.605], ["C", 0.8342, 1.0, 0.6067], ["C", 0.6683, 0.1679, 0.6042], ["C", 0.8367, 0.5024, 0.6039], ["C", 0.0021, 0.8339, 0.6041], ["C", 0.9999, 0.3338, 0.6038], ["Si", 0.167, 0.6671, 0.5617], ["Si", 0.3334, 0.0, 0.5625], ["Si", 0.1671, 0.1667, 0.5614], ["Si", 0.3337, 0.5005, 0.5622], ["Si", 0.5005, 0.8334, 0.5618], ["Si", 0.5004, 0.3335, 0.5618], ["Si", 0.6667, 0.6664, 0.5621], ["Si", 0.8332, 0.0002, 0.5626], ["Si", 0.6668, 0.1669, 0.5617], ["Si", 0.8339, 0.5007, 0.5614], ["Si", 0.0005, 0.8335, 0.5617], ["Si", 0.9996, 0.3334, 0.5615], ["C", 0.1667, 0.5, 0.5475], ["C", 0.3333, 0.8333, 0.5475], ["C", 0.1667, 1.0, 0.5475], ["C", 0.3333, 0.3333, 0.5475], ["C", 0.5, 0.6667, 0.5475], ["C", 0.5, 0.1667, 0.5475], ["C", 0.6667, 0.5, 0.5475], ["C", 0.8333, 0.8333, 0.5475], ["C", 0.6667, 1.0, 0.5475], ["C", 0.8333, 0.3333, 0.5475], ["C", 0.0, 0.6667, 0.5475], ["C", 0.0, 0.1667, 0.5475], ["Si", 0.1667, 0.5, 0.5048], ["Si", 0.3333, 0.8333, 0.5048], ["Si", 0.1667, 1.0, 0.5048], ["Si", 0.3333, 0.3333, 0.5048], ["Si", 0.5, 0.6667, 0.5048], ["Si", 0.5, 0.1667, 0.5048], ["Si", 0.6667, 0.5, 0.5048], ["Si", 0.8333, 0.8333, 0.5048], ["Si", 0.6667, 1.0, 0.5048], ["Si", 0.8333, 0.3333, 0.5048], ["Si", 0.0, 0.6667, 0.5048], ["Si", 0.0, 0.1667, 0.5048], ["C", 0.1667, 0.6667, 0.4905], ["C", 0.3333, 0.0, 0.4905], ["C", 0.1667, 0.1667, 0.4905], ["C", 0.3333, 0.5, 0.4905], ["C", 0.5, 0.8333, 0.4905], ["C", 0.5, 0.3333, 0.4905], ["C", 0.6667, 0.6667, 0.4905], ["C", 0.8333, 0.0, 0.4905], ["C", 0.6667, 0.1667, 0.4905], ["C", 0.8333, 0.5, 0.4905], ["C", 0.0, 0.8333, 0.4905], ["C", 0.0, 0.3333, 0.4905], ["Si", 0.1667, 0.6667, 0.4479], ["Si", 0.3333, 0.0, 0.4479], ["Si", 0.1667, 0.1667, 0.4479], ["Si", 0.3333, 0.5, 0.4479], ["Si", 0.5, 0.8333, 0.4479], ["Si", 0.5, 0.3333, 0.4479], ["Si", 0.6667, 0.6667, 0.4479], ["Si", 0.8333, 0.0, 0.4479], ["Si", 0.6667, 0.1667, 0.4479], ["Si", 0.8333, 0.5, 0.4479], ["Si", 0.0, 0.8333, 0.4479], ["Si", 0.0, 0.3333, 0.4479], ["C", 1.0, 0.5, 0.4339], ["C", 0.1667, 0.8333, 0.4339], ["C", 0.0, 0.0, 0.4339], ["C", 0.1667, 0.3333, 0.4339], ["C", 0.3333, 0.6667, 0.4339], ["C", 0.3333, 0.1667, 0.4339], ["C", 0.5, 0.5, 0.4339], ["C", 0.6667, 0.8333, 0.4339], ["C", 0.5, 1.0, 0.4339], ["C", 0.6667, 0.3333, 0.4339], ["C", 0.8333, 0.6667, 0.4339], ["C", 0.8333, 0.1667, 0.4339], ["Si", 1.0, 0.5, 0.3911], ["Si", 0.1667, 0.8333, 0.3911], ["Si", 0.0, 0.0, 0.3911], ["Si", 0.1667, 0.3333, 0.3911], ["Si", 0.3333, 0.6667, 0.3911], ["Si", 0.3333, 0.1667, 0.3911], ["Si", 0.5, 0.5, 0.3911], ["Si", 0.6667, 0.8333, 0.3911], ["Si", 0.5, 1.0, 0.3911], ["Si", 0.6667, 0.3333, 0.3911], ["Si", 0.8333, 0.6667, 0.3911], ["Si", 0.8333, 0.1667, 0.3911], ["C", 0.1667, 0.6667, 0.3769], ["C", 0.3333, 0.0, 0.3769], ["C", 0.1667, 0.1667, 0.3769], ["C", 0.3333, 0.5, 0.3769], ["C", 0.5, 0.8333, 0.3769], ["C", 0.5, 0.3333, 0.3769], ["C", 0.6667, 0.6667, 0.3769], ["C", 0.8333, 0.0, 0.3769], ["C", 0.6667, 0.1667, 0.3769], ["C", 0.8333, 0.5, 0.3769], ["C", 0.0, 0.8333, 0.3769], ["C", 0.0, 0.3333, 0.3769], ["H", 0.1667, 0.6667, 0.3528], ["H", 0.3333, 0.0, 0.3528], ["H", 0.1667, 0.1667, 0.3528], ["H", 0.3333, 0.5, 0.3528], ["H", 0.5, 0.8333, 0.3528], ["H", 0.5, 0.3333, 0.3528], ["H", 0.6667, 0.6667, 0.3528], ["H", 0.8333, 0.0, 0.3528], ["H", 0.6667, 0.1667, 0.3528], ["H", 0.8333, 0.5, 0.3528], ["H", 0.0, 0.8333, 0.3528], ["H", 0.0, 0.3333, 0.3528], ["Si", 0.001, 0.501, 0.0015], ["Si", 0.1639, 0.8296, 0.0009], ["Si", 0.0038, 0.9975, 0.9986], ["Si", 0.1576, 0.3257, 0.9984], ["Si", 0.3296, 0.6676, 0.0003], ["Si", 0.3328, 0.168, 1.0], ["Si", 0.4969, 0.4972, 0.9997], ["Si", 0.6591, 0.8256, 0.9987], ["Si", 0.5009, 0.9989, 0.0003], ["Si", 0.6616, 0.3301, 0.9998], ["Si", 0.8301, 0.6671, 0.0011], ["Si", 0.8298, 0.1685, 0.9993], ["C", 0.1651, 0.666, 0.0156], ["C", 0.3325, 0.9994, 0.013], ["C", 0.1646, 0.165, 0.0138], ["C", 0.3277, 0.4962, 0.0121], ["C", 0.4985, 0.8318, 0.0146], ["C", 0.498, 0.3327, 0.0145], ["C", 0.6621, 0.6637, 0.0145], ["C", 0.8318, 0.9976, 0.0105], ["C", 0.6647, 0.1658, 0.0145], ["C", 0.8306, 0.4981, 0.0133], ["C", 0.999, 0.8328, 0.0149], ["C", 0.9973, 0.3311, 0.0142], ["Si", 0.1665, 0.6668, 0.0573], ["Si", 0.3333, 0.0001, 0.0563], ["Si", 0.1662, 0.1665, 0.0565], ["Si", 0.3318, 0.4989, 0.0559], ["Si", 0.4999, 0.8331, 0.0568], ["Si", 0.4998, 0.3335, 0.0568], ["Si", 0.6654, 0.6662, 0.0568], ["Si", 0.8331, 0.9994, 0.0555], ["Si", 0.6665, 0.1668, 0.0568], ["Si", 0.8326, 0.4995, 0.0565], ["Si", 0.0001, 0.8338, 0.057], ["Si", 0.9998, 0.3328, 0.0567], ["C", 0.1667, 0.5, 0.0709], ["C", 0.3333, 0.8333, 0.0709], ["C", 0.1667, 1.0, 0.0709], ["C", 0.3333, 0.3333, 0.0709], ["C", 0.5, 0.6667, 0.0709], ["C", 0.5, 0.1667, 0.0709], ["C", 0.6667, 0.5, 0.0709], ["C", 0.8333, 0.8333, 0.0709], ["C", 0.6667, 1.0, 0.0709], ["C", 0.8333, 0.3333, 0.0709], ["C", 0.0, 0.6667, 0.0709], ["C", 0.0, 0.1667, 0.0709], ["Si", 0.1667, 0.5, 0.1136], ["Si", 0.3333, 0.8333, 0.1136], ["Si", 0.1667, 1.0, 0.1136], ["Si", 0.3333, 0.3333, 0.1136], ["Si", 0.5, 0.6667, 0.1136], ["Si", 0.5, 0.1667, 0.1136], ["Si", 0.6667, 0.5, 0.1136], ["Si", 0.8333, 0.8333, 0.1136], ["Si", 0.6667, 1.0, 0.1136], ["Si", 0.8333, 0.3333, 0.1136], ["Si", 0.0, 0.6667, 0.1136], ["Si", 0.0, 0.1667, 0.1136], ["C", 0.1667, 0.6667, 0.1279], ["C", 0.3333, 0.0, 0.1279], ["C", 0.1667, 0.1667, 0.1279], ["C", 0.3333, 0.5, 0.1279], ["C", 0.5, 0.8333, 0.1279], ["C", 0.5, 0.3333, 0.1279], ["C", 0.6667, 0.6667, 0.1279], ["C", 0.8333, 0.0, 0.1279], ["C", 0.6667, 0.1667, 0.1279], ["C", 0.8333, 0.5, 0.1279], ["C", 0.0, 0.8333, 0.1279], ["C", 0.0, 0.3333, 0.1279], ["Si", 0.1667, 0.6667, 0.1705], ["Si", 0.3333, 0.0, 0.1705], ["Si", 0.1667, 0.1667, 0.1705], ["Si", 0.3333, 0.5, 0.1705], ["Si", 0.5, 0.8333, 0.1705], ["Si", 0.5, 0.3333, 0.1705], ["Si", 0.6667, 0.6667, 0.1705], ["Si", 0.8333, 0.0, 0.1705], ["Si", 0.6667, 0.1667, 0.1705], ["Si", 0.8333, 0.5, 0.1705], ["Si", 0.0, 0.8333, 0.1705], ["Si", 0.0, 0.3333, 0.1705], ["C", 1.0, 0.5, 0.1845], ["C", 0.1667, 0.8333, 0.1845], ["C", 0.0, 0.0, 0.1845], ["C", 0.1667, 0.3333, 0.1845], ["C", 0.3333, 0.6667, 0.1845], ["C", 0.3333, 0.1667, 0.1845], ["C", 0.5, 0.5, 0.1845], ["C", 0.6667, 0.8333, 0.1845], ["C", 0.5, 1.0, 0.1845], ["C", 0.6667, 0.3333, 0.1845], ["C", 0.8333, 0.6667, 0.1845], ["C", 0.8333, 0.1667, 0.1845], ["Si", 1.0, 0.5, 0.2273], ["Si", 0.1667, 0.8333, 0.2273], ["Si", 0.0, 0.0, 0.2273], ["Si", 0.1667, 0.3333, 0.2273], ["Si", 0.3333, 0.6667, 0.2273], ["Si", 0.3333, 0.1667, 0.2273], ["Si", 0.5, 0.5, 0.2273], ["Si", 0.6667, 0.8333, 0.2273], ["Si", 0.5, 1.0, 0.2273], ["Si", 0.6667, 0.3333, 0.2273], ["Si", 0.8333, 0.6667, 0.2273], ["Si", 0.8333, 0.1667, 0.2273], ["C", 0.1667, 0.6667, 0.2415], ["C", 0.3333, 0.0, 0.2415], ["C", 0.1667, 0.1667, 0.2415], ["C", 0.3333, 0.5, 0.2415], ["C", 0.5, 0.8333, 0.2415], ["C", 0.5, 0.3333, 0.2415], ["C", 0.6667, 0.6667, 0.2415], ["C", 0.8333, 0.0, 0.2415], ["C", 0.6667, 0.1667, 0.2415], ["C", 0.8333, 0.5, 0.2415], ["C", 0.0, 0.8333, 0.2415], ["C", 0.0, 0.3333, 0.2415], ["H", 0.1667, 0.6667, 0.2657], ["H", 0.3333, 0.0, 0.2657], ["H", 0.1667, 0.1667, 0.2657], ["H", 0.3333, 0.5, 0.2657], ["H", 0.5, 0.8333, 0.2657], ["H", 0.5, 0.3333, 0.2657], ["H", 0.6667, 0.6667, 0.2657], ["H", 0.8333, 0.0, 0.2657], ["H", 0.6667, 0.1667, 0.2657], ["H", 0.8333, 0.5, 0.2657], ["H", 0.0, 0.8333, 0.2657], ["H", 0.0, 0.3333, 0.2657], ["O", 0.0062, 0.5015, 0.6553], ["O", 0.6691, 0.519, 0.6976], ["O", 0.1285, 0.4674, 0.8104], ["O", 0.0023, 0.6657, 0.7007], ["O", 0.1034, 0.0876, 0.9028], ["Al", 0.684, 0.6973, 0.6885], ["O", 0.8626, 0.8276, 0.7032], ["O", 0.5298, 0.0044, 0.6556], ["O", 0.5462, 0.2221, 0.6993], ["O", 0.8258, 0.3095, 0.9154], ["O", 0.5291, 0.205, 0.915], ["Al", 0.8286, 0.6133, 0.9068], ["O", 0.1488, 0.8119, 0.6568], ["O", 0.0023, 0.8506, 0.8581], ["Al", 0.847, 0.0576, 0.7891], ["O", 0.7109, 0.6809, 0.8449], ["Al", 0.0016, 0.3337, 0.6781], ["Al", 0.6497, 0.909, 0.7325], ["Al", 0.259, 0.2256, 0.8803], ["O", 0.382, 0.9402, 0.8673], ["Al", 0.6688, 0.1716, 0.6799], ["O", 0.8202, 0.1944, 0.807], ["O", 0.2036, 0.0125, 0.8048], ["O", 0.3542, 0.1537, 0.8589], ["O", 0.3558, 0.0184, 0.7385], ["O", 0.64, 0.3117, 0.9629], ["O", 0.8661, 0.8012, 0.9131], ["O", 0.3321, 0.1918, 0.6554], ["Al", 0.1826, 0.1606, 0.7934], ["Al", 0.4905, 0.3486, 0.6824], ["O", 0.3808, 0.6801, 0.8041], ["O", 0.3391, 0.3038, 0.9154], ["Al", 0.0128, 0.8431, 0.6788], ["Al", 0.1608, 0.6631, 0.9377], ["O", 0.0198, 0.1458, 0.8083], ["Al", 0.5286, 0.1763, 0.7374], ["Al", 0.9723, 0.9586, 0.7338], ["O", 0.5014, 0.4928, 0.9624], ["O", 0.6329, 0.0185, 0.705], ["Al", 0.281, 0.4935, 0.7894], ["O", 0.8628, 0.5127, 0.7545], ["O", 0.501, 0.4876, 0.6563], ["O", 0.1669, 0.742, 0.76], ["Al", 0.0936, 0.8194, 0.7916], ["Al", 0.5125, 0.8702, 0.7984], ["O", 0.8327, 0.6888, 0.9651], ["O", 0.623, 0.5553, 0.7734], ["O", 0.5745, 0.7529, 0.7094], ["O", 0.1465, 0.8114, 0.964], ["Al", 0.9534, 0.9363, 0.8849], ["Al", 0.9979, 0.2922, 0.8248], ["Al", 0.4835, 0.8365, 0.9398], ["Al", 0.6601, 0.2043, 0.8006], ["Al", 0.1478, 0.3733, 0.7283], ["O", 0.8361, 0.346, 0.7014], ["Al", 0.316, 0.9848, 0.8332], ["O", 0.8282, 0.1962, 0.9624], ["O", 0.6925, 0.373, 0.8093], ["O", 0.6888, 0.3462, 0.6548], ["Al", 0.76, 0.5274, 0.7869], ["O", 0.4379, 0.2627, 0.7528], ["O", 0.3366, 0.692, 0.6554], ["Al", 0.9779, 0.3513, 0.9411], ["O", 0.9701, 0.3603, 0.8595], ["O", 0.0451, 0.2172, 0.703], ["O", 0.825, 0.9829, 0.8679], ["Al", 0.6961, 0.83, 0.8432], ["O", 0.038, 0.9956, 0.9611], ["O", 0.3199, 0.2823, 0.7043], ["O", 0.9201, 0.668, 0.8068], ["O", 0.0298, 0.001, 0.655], ["Al", 0.2255, 0.6467, 0.8263], ["Al", 0.8176, 0.3538, 0.8769], ["Al", 0.3345, 0.8459, 0.7404], ["O", 0.2562, 0.6237, 0.8639], ["O", 0.023, 0.505, 0.9647], ["Al", 0.5926, 0.6464, 0.9351], ["O", 0.1896, 0.3231, 0.8624], ["Al", 0.2729, 0.1312, 0.7304], ["O", 0.3304, 0.7893, 0.7036], ["O", 0.1322, 0.119, 0.7548], ["O", 0.8358, 0.5305, 0.8717], ["Al", 0.184, 0.1752, 0.9403], ["O", 0.6264, 0.7981, 0.9618], ["O", 0.334, 0.1886, 0.9631], ["O", 0.1388, 0.3082, 0.6537], ["O", 0.3186, 0.3494, 0.7973], ["O", 0.8349, 0.1942, 0.6566], ["O", 0.2062, 0.7954, 0.8201], ["Al", 0.9912, 0.8102, 0.9449], ["O", 0.9888, 0.8278, 0.7578], ["Al", 0.8213, 0.5046, 0.6812], ["O", 0.3148, 0.4725, 0.751], ["Al", 0.4808, 0.1212, 0.8802], ["O", 0.6826, 0.2121, 0.7585], ["Al", 0.5051, 0.3414, 0.9365], ["O", 0.5, 0.7114, 0.9121], ["O", 0.6213, 0.0061, 0.9147], ["Al", 0.4521, 0.4221, 0.7652], ["Al", 0.6833, 0.0209, 0.8781], ["O", 0.5562, 0.8536, 0.8586], ["O", 0.1263, 0.0044, 0.7051], ["O", 0.3189, 0.7971, 0.9173], ["O", 0.8236, 0.984, 0.7516], ["Al", 0.1629, 0.1737, 0.6782], ["Al", 0.4999, 0.8392, 0.6806], ["O", 0.0064, 0.3385, 0.7537], ["Al", 0.8573, 0.3491, 0.7426], ["O", 0.667, 0.1775, 0.8656], ["Al", 0.9979, 0.6814, 0.7404], ["O", 0.326, 0.6879, 0.9639], ["O", 0.6936, 0.9047, 0.8066], ["Al", 0.8723, 0.68, 0.8448], ["O", 0.1388, 0.4908, 0.7002], ["O", 0.6446, 0.5218, 0.918], ["O", 0.6441, 0.8049, 0.6568], ["O", 0.122, 0.2906, 0.9607], ["O", 0.1192, 0.477, 0.9162], ["O", 0.5027, 0.8759, 0.7582], ["Al", 0.6572, 0.1695, 0.9381], ["O", 0.8502, 0.6713, 0.6557], ["Al", 0.1761, 0.6582, 0.6809], ["Al", 0.147, 0.4456, 0.879], ["Al", 0.3964, 0.78, 0.8835], ["O", 0.0037, 0.6717, 0.9216], ["O", 0.5217, 0.0014, 0.9634], ["O", 0.4966, 0.0293, 0.8091]]}, "definitions": "The barrier for holes is the channel's valence edge less the insulator's, and that for electrons is the insulator's conduction edge less the channel's. By our own rule, the glass's valence edge passes over one filled level for every 20 anions, which in oxides usually puts it 0.2 to 0.7 eV under the highest, and with nitrogen can put it further. Its conduction edge passes over up to as many empty levels that are spread over fewer than ten atoms.", "notes_on_the_results": {"known_limit": "Against 12 measured cases on GaN and SiC, ten of this method's conduction edges were within about 0.8 eV, as often high as low. MgO's was about 3 eV too low, and that of an oxide of Al and Ti 1.5 eV too high. So a change in the barrier for electrons between insulators was no better than predicting none. ", "why_null": "The main method's barriers for electrons are left null, as their mean misses the measurements on this pair by over 1 eV. The main method's barriers for holes are left null, as their mean misses the measurements on this pair by over 1 eV."}, "run_times": ["r²SCAN and HSE06 on the channel's crystal (8 atoms): 8 s on 16 vCPUs (Intel Xeon).", "melt, quench and vibrations of the glass with PET-MAD, 6 runs (125 atoms): 1,840 to 2,189 s each on 4 vCPUs (Intel Xeon).", "r²SCAN relaxation of the glass in the DFT code, 6 runs (125 atoms): 111 to 282 s each on 16 vCPUs (AMD EPYC, Intel Xeon).", "levels of the glass in the DFT code, once with HSE06 and twice with dielectric-dependent PBE0, 6 runs (125 atoms): 141 to 354 s each on 16 vCPUs (AMD EPYC, Intel Xeon).", "melt and quench of the insulator on the channel with PET-MAD, 10 runs (295 atoms): 689 to 2,245 s each on 16 vCPUs (AMD EPYC, Intel Xeon).", "r²SCAN relaxation of the stack in the DFT code, 10 runs (391 atoms): 114 to 280 s each on 16 vCPUs (AMD EPYC, Intel Xeon)."]}